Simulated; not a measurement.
{"formula": "Fe3O2F2", "space_group": "Pmma", "property": "band gap and magnetic moments under pressure", "method": {"name": "r²SCAN+U (U = 2.5 eV on Fe), from cells of slightly less and more volume with the shape and atoms relaxed, at 0 K", "program": "dft", "known_error": "In our tests of r²SCAN on nine mostly stiff crystals without moments, the gap's dE/d ln V was on average 1.0 eV from the measured one and its dE/dP 7 meV per GPa, though a soft crystal's error per GPa can be many times that, and those tests say nothing of a magnet's slopes."}, "notes": ["The remaining notes are on the crystal's structure and ground state.", "In our tests on oxides, the gap in r²SCAN with a U missed measured ones by 0.5 eV on average, and was about as often too wide as too narrow.", "r²SCAN+U can choose the wrong magnetic order, or give one to a crystal that really has none."], "caution": "Some of these results are doubtful; see the notes after them.", "values": {"gap_slope_with_pressure_meV_per_GPa": -6.7, "gap_slope_with_log_volume_eV": 0.78, "least_direct_gap_slope_with_log_volume_eV": -0.32, "log_moment_slope_with_log_volume": 0.1, "hydrostatic_bulk_modulus_GPa": 116}, "structure": {"cell": {"a": 6.291, "b": 3.193, "c": 8.355}, "sites": [["Fe", "2a", 0, 0, 0], ["Fe", "2e", 0.25, 0, 0.3183], ["Fe", "2f", 0.25, 0.5, 0.7296], ["O", "4i", 0.0349, 0, 0.7683], ["F", "2f", 0.25, 0.5, 0.0172], ["F", "2f", 0.25, 0.5, 0.4783]], "relaxed_in": "r²SCAN+U (U = 2.5 eV on Fe)", "starting_structure": "a calculated one from the Materials Project"}, "ground_state": {"method": "r²SCAN+U", "program": "dft", "energy_above_hull_meV_per_atom": 57, "band_gap_eV": 1.2, "magnetic_order": "ferrimagnetic"}, "notes_on_the_results": {"notes": ["With 2% less and more volume (steps of 0.02 in ln V), and the shape and atoms relaxed, in the same magnetic order, the pressure changes by +2.42 and −2.23 GPa, which is a bulk modulus of 116 GPa. Each 1% of volume changes a by 0.21%, b by 0.39% and c by 0.40%.", "The r²SCAN+U gap changes by −14 meV when squeezed and by +17 meV when stretched, so dE/d ln V is 0.78 eV and dE/dP is −6.7 meV per GPa.", "The least direct gap changes by +8 meV when squeezed and by −5 meV when stretched, so its dE/d ln V is −0.32 eV and its dE/dP is 2.8 meV per GPa.", "The integral of the spin density's size, which is 1.64 μB per atom, changes by −0.21% when squeezed and by +0.20% when stretched, so d ln m/d ln V is 0.10.", "A small strain leads to a lower energy, so the structure may be unstable, and these results are for it with its symmetry kept.", "A slope of under 1 eV in the volume is within the method's error, so even its sign is unsure.", "The remaining notes are on the crystal's structure and ground state.", "Another structure of this formula, one from the Materials Project in space group P2_1/c, lies 12 meV per atom below the crystal.", "The lowest calculated mixture of competing phases rests on the fitted energy of Fe, with which that metal's compounds are usually off by 0.1 eV for each of its atoms, and seldom by over 0.3. Alloys and other metal-rich compounds of Fe are left out in r²SCAN+U, and one of them might lower the mixture.", "In its magnetic order, a distortion strains the crystal by up to 0.3% and shifts atoms by up to 0.02 Å, which is averaged out in the structure that is given."]}, "run_times": {"this_property": ["r²SCAN+U relaxation in a fixed cell, 7 runs (14 atoms, 216 k-points, spin-polarised): from 23 s (2 steps) to 65 s (5 steps) on 16 vCPUs (AMD EPYC), summing to 5.1 min.", "r²SCAN+U single point with band energies, 3 runs (14 atoms, 216 k-points, bands at 73 k-points, spin-polarised): 20 to 24 s each on 16 vCPUs (AMD EPYC), summing to 67 s.", "Together these used 99 vCPU-minutes."]}}